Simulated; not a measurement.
{"formula": "MgAlB4", "space_group": "Immm", "property": "electric field gradients and quadrupole couplings", "method": {"name": "r²SCAN", "program": "dft", "known_error": "In our tests on 74 crystals, 83 quadrupole couplings of various elements lay typically 10% from the measured ones, and within 25% four times in five, though small ones can be far off."}, "notes": ["The gradients are for atoms at rest. Vzz is the tensor's principal value of largest size. A coupling is the size of eQVzz/h, for the isotope's tabulated quadrupole moment Q (Stone, IAEA, INDC(NDS)-0833, 2021)."], "caution": "Some of these results are doubtful; see the notes after them.", "values": {"sites": {"Mg": {"Vzz_1e21_V_per_m2": -0.35, "asymmetry": 0.75, "isotope": "25Mg", "quadrupole_coupling_size_MHz": 1.68, "highest_NQR_line_MHz": 0.463}, "Al": {"Vzz_1e21_V_per_m2": 0.56, "asymmetry": 0.87, "Vzz_axis": "along c", "isotope": "27Al", "quadrupole_coupling_size_MHz": 1.98, "highest_NQR_line_MHz": 0.534}, "B": {"Vzz_1e21_V_per_m2": 1.5, "asymmetry": 0.07, "isotope": "11B", "quadrupole_coupling_size_MHz": 1.47, "highest_NQR_line_MHz": 0.737}}}, "structure": {"cell": {"a": 3.039, "b": 5.252, "c": 6.673}, "sites": [["Mg", "2a", 0, 0, 0], ["Al", "2c", 0.5, 0.5, 0], ["B", "8l", 0, 0.3334, 0.2509]], "relaxed_in": "r²SCAN", "starting_structure": "a calculated one from the Open Quantum Materials Database"}, "ground_state": {"method": "r²SCAN", "program": "dft", "energy_above_hull_meV_per_atom": 29, "magnetic_order": "none"}, "notes_on_the_results": {"notes": ["By Löwdin's projections, Al's p orbital along the axis of Vzz holds 0.44 electrons, and the two across it 0.54 each on average. These counts move charge from anions to cations, so they compare only between sites with like neighbours, and to about 0.03 electron. In our tests an imbalance of under 0.2 electron followed the gradient poorly.", "At Mg and B, a coarser mesh of k-points may change the gradient by up to a quarter, or by 0.04 × 10²¹ V/m² where it is small.", "Where the asymmetry is near 1, Vzz's sign and axis say little.", "The remaining notes are on the crystal's structure and ground state.", "The crystal lies 29 meV per atom above another structure of this formula, one from the Materials Project in space group P6/mmm."]}, "run_times": {"this_property": ["r²SCAN single point with electric field gradients (6 atoms, 7,200 k-points): 5 s on 16 vCPUs (AMD EPYC).", "r²SCAN single point with electric field gradients (6 atoms, 3,600 k-points): 19 s on 4 vCPUs (Intel Xeon).", "r²SCAN single point (6 atoms, 1,728 k-points): 17 s on 4 vCPUs (Intel Xeon).", "Together these used 3.7 vCPU-minutes."]}}